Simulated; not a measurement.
{"material": "amorphous SiO₂/largely crystalline HfO₂ with an oxide layer of 50% Rb and 50% Ta", "family": "dipole layers between amorphous silica and largely crystalline hafnia", "design": {"dopant": "Rb", "codopant": "Ta", "share": 50}, "added_cations_1e14_per_cm2": {"Rb": 3.63, "Ta": 3.63}, "method": "Learned potentials made this structure. NEP89 quenched the two films, and PET-MAD relaxed them, and then, with every mass set to 25 u, melted the middle of the stack at 5000 K, held it at 3200 K for 4.5 ps, cooled it to 1400 K in 9 ps and then to 100 K, and relaxed it. r²SCAN at 500 eV (PAW, Γ point, dipole correction) then relaxed it for up to 12 steps, towards 0.12 eV/Å. Atoms tagged 0 stayed where the potentials put them, and those tagged 2 moved as one body. The undoped stacks' and crystalline oxides' values were calculated beforehand in the DFT code, with the same PAW files. A threshold shift is the vacuum step of a blank, which is the same stack with a layer of HfO₂, less this stack's.", "check_against_measurements": "This method missed its check: for six elements, differences between mean shifts were 0.32 V off, where 0.25 was allowed and predicting no change gives 0.44. That supports a large change's direction, and not its size. The other quantities are unchecked. No measured shift was compared for Rb.", "limits": "There is no silicon channel, gate metal or fixed charge, and the layer was put at the interface by hand. The potentials have no explicit long-range electrostatics. PET-MAD's energies favour large dipoles more than r²SCAN's do, so it probably exaggerates differences between layers. The slab's free faces can set its gap. The melt's height is fixed by an assumed volume for each oxide, which the added thickness mostly repeats.", "note": "This is one small glass. Its step scatters from glass to glass by 0.6 to 1.2 V, depending on the layer, so only the mean of many is a prediction. A state's shares are as the DFT code divides it among the atoms, and another division would give other shares.", "zero_of_the_shifts": "The blank only adds HfO₂ to HfO₂, which should shift nothing, yet its vacuum step lies 0.26 ± 0.05 V from that of the stack with no layer, for an unknown cause. So the zero of these shifts is unsure by about that much, and those from the blank were mostly more negative than the measured ones.", "threshold_shift_of_all_cells_V": {"mean": -1.18, "standard_error": 0.084, "cells": 128, "mean_from_the_stack_with_no_layer": -0.916}, "r2SCAN": {"vacuum_step_hafnia_less_silica_eV": -2.226, "slab_gap_eV": 2.502, "highest_filled_state_shares": {"O": 0.93, "Si": 0.05, "Hf": 0.0, "Ta": 0.0, "Rb": 0.02}, "lowest_empty_state_shares": {"O": 0.5, "Si": 0.0, "Hf": 0.47, "Ta": 0.03, "Rb": 0.0}, "threshold_shift_V": 0.298, "largest_force_left_eV_per_angstrom": 0.061, "dopants": {"Rb": {"effective_coordination_number": 5.89, "oxygen_bond_angstrom": 2.955, "share_of_its_oxygens_on_Si": 0.63, "share_of_its_oxygens_on_Hf": 0.32}, "Ta": {"effective_coordination_number": 4.38, "oxygen_bond_angstrom": 1.901, "share_of_its_oxygens_on_Si": 0.26, "share_of_its_oxygens_on_Hf": 0.68}}, "Si_O_Si_bridges": 45, "oxygens_on_one_Si": 7, "O_O_bonds": 0}, "structure_from_the_learned_potentials": {"cell_angstrom": [10.5, 10.5, 30.0], "elements": "O O O O Si O O Si Si Si O O Si O O O O Si Si O O O O O Si Si O Si O O O O O Si Si Si O Si Si Si Si O O O O O O Si O O O O O O O O O O Si Si Si O O Si O O Si O O O Si O O O O O Hf O O Hf O O O O Hf O O O O O O O Hf O Hf O Hf O O Hf O O Hf Hf Hf Hf O Hf Hf O O Hf O O Hf O O O O O O Hf Hf O Hf O O O O O Hf Hf Hf O O Hf O Hf O O Hf O O O O O Ta O O Ta Rb O Ta O O O O O Rb Rb Rb O O Ta", "tags": "10110100000110001001000101100101011111111000110110010101111011101001000121111222212212211111221112221112111221121212212121112112121222221221122211111111111111111111", "positions_angstrom": [[5.072, 8.41, 14.476], [8.428, 9.501, 7.615], [1.291, 2.446, 9.752], [2.547, 5.081, 12.504], [6.46, 1.243, 6.139], [6.362, 8.446, 12.149], [7.334, 5.438, 5.856], [0.918, 10.482, 6.653], [5.293, 10.36, 8.384], [8.407, 6.592, 6.314], [3.147, 2.494, 6.222], [9.29, 1.934, 11.522], [7.832, 8.193, 11.492], [2.041, 4.934, 6.192], [6.105, 4.55, 8.106], [6.341, 0.931, 7.731], [5.074, 10.189, 9.954], [0.314, 2.493, 8.466], [7.405, 8.448, 8.311], [1.57, 10.329, 10.311], [0.814, 1.424, 7.376], [8.409, 8.034, 5.484], [5.873, 8.886, 7.922], [4.256, 6.948, 12.345], [0.693, 5.272, 7.06], [6.406, 2.183, 11.032], [7.25, 3.246, 11.866], [3.574, 0.929, 6.267], [9.287, 2.164, 8.859], [5.411, 2.823, 9.921], [3.861, 0.274, 7.743], [1.993, 6.687, 14.824], [2.281, 0.068, 5.755], [0.453, 9.546, 9.419], [3.461, 5.916, 11.41], [0.799, 2.039, 13.777], [8.13, 6.54, 11.628], [0.904, 6.58, 9.816], [8.885, 1.249, 10.138], [9.478, 5.728, 11.858], [4.507, 0.274, 11.337], [7.872, 6.982, 7.806], [10.147, 10.115, 5.704], [5.003, 0.852, 5.469], [8.907, 9.013, 12.275], [0.257, 8.051, 9.957], [0.218, 3.897, 7.725], [8.621, 2.854, 12.816], [3.416, 1.39, 10.945], [9.927, 5.966, 6.289], [1.153, 6.205, 8.288], [4.018, 9.599, 12.331], [7.592, 0.254, 5.478], [2.344, 6.686, 10.526], [3.555, 4.084, 8.233], [7.295, 1.12, 10.183], [0.043, 6.5, 12.865], [9.414, 4.336, 12.704], [1.836, 1.361, 10.817], [6.264, 4.364, 6.474], [4.955, 8.312, 12.914], [9.633, 10.366, 9.786], [10.355, 5.537, 10.49], [4.898, 4.13, 9.146], [1.369, 3.491, 14.281], [6.743, 2.852, 6.024], [3.355, 4.049, 6.607], [1.346, 1.672, 12.303], [0.94, 9.397, 7.857], [4.732, 4.597, 5.918], [8.635, 9.6, 6.006], [7.598, 8.453, 9.895], [4.618, 9.441, 22.716], [9.708, 2.043, 13.833], [1.917, 9.48, 19.619], [6.823, 6.24, 19.17], [0.597, 7.379, 16.333], [7.387, 0.694, 24.475], [2.089, 9.439, 22.51], [0.847, 2.441, 24.098], [7.387, 7.697, 24.487], [5.414, 3.15, 16.102], [7.387, 4.19, 24.482], [4.944, 4.195, 24.524], [5.546, 9.592, 20.536], [4.944, 7.689, 24.527], [4.622, 2.443, 22.711], [9.798, 0.101, 17.931], [1.6, 1.988, 19.544], [6.878, 2.569, 18.91], [3.922, 4.169, 20.922], [2.217, 7.664, 17.463], [6.092, 2.442, 24.104], [9.866, 9.44, 22.718], [2.677, 3.959, 19.219], [8.074, 4.215, 17.054], [5.455, 2.447, 20.459], [4.945, 0.693, 24.527], [7.338, 5.95, 22.526], [6.091, 9.441, 24.108], [7.475, 1.096, 16.84], [3.839, 5.828, 18.973], [8.113, 0.822, 18.874], [0.842, 5.942, 24.1], [10.435, 2.483, 20.552], [2.968, 0.609, 19.09], [9.443, 2.822, 18.828], [3.504, 7.691, 22.995], [6.086, 5.942, 24.108], [2.259, 0.434, 17.225], [9.099, 4.187, 20.952], [8.751, 7.693, 23.009], [1.559, 6.961, 20.08], [7.337, 9.443, 22.522], [5.142, 5.817, 20.463], [4.621, 5.943, 22.708], [10.199, 4.195, 24.529], [9.575, 5.581, 18.853], [2.14, 7.694, 24.474], [6.55, 0.766, 20.456], [9.867, 5.945, 22.714], [0.019, 5.9, 20.65], [8.334, 7.585, 18.952], [4.088, 0.638, 20.887], [3.507, 4.192, 22.992], [4.354, 7.724, 20.81], [4.092, 2.444, 18.934], [2.094, 2.444, 22.51], [6.388, 4.238, 20.651], [2.14, 4.188, 24.467], [7.89, 4.291, 19.228], [3.509, 0.692, 22.993], [8.755, 4.193, 23.007], [10.2, 0.693, 24.527], [9.87, 2.445, 22.715], [0.846, 9.439, 24.099], [9.14, 7.477, 20.77], [8.757, 0.692, 23.004], [2.14, 0.689, 24.463], [9.372, 7.677, 17.313], [10.241, 4.074, 17.082], [2.091, 5.948, 22.514], [10.198, 7.69, 24.531], [7.342, 2.447, 22.52], [0.311, 9.204, 15.665], [1.578, 4.448, 17.682], [0.545, 0.446, 16.521], [4.381, 9.432, 18.891], [1.355, 0.868, 14.727], [7.15, 2.797, 16.064], [4.56, 6.006, 15.796], [10.424, 5.484, 15.615], [2.849, 7.944, 19.192], [5.608, 1.21, 12.088], [10.423, 2.26, 16.418], [7.586, 2.898, 14.252], [4.466, 5.135, 10.39], [9.178, 0.927, 20.721], [7.805, 9.38, 14.757], [1.047, 9.092, 12.872], [4.186, 0.643, 15.018], [1.147, 4.242, 20.506], [7.267, 9.273, 19.209], [1.186, 5.35, 13.858]]}, "structure_after_r2SCAN": {"cell_angstrom": [10.5, 10.5, 30.0], "elements": "O O O O Si O O Si Si Si O O Si O O O O Si Si O O O O O Si Si O Si O O O O O Si Si Si O Si Si Si Si O O O O O O Si O O O O O O O O O O Si Si Si O O Si O O Si O O O Si O O O O O Hf O O Hf O O O O Hf O O O O O O O Hf O Hf O Hf O O Hf O O Hf Hf Hf Hf O Hf Hf O O Hf O O Hf O O O O O O Hf Hf O Hf O O O O O Hf Hf Hf O O Hf O Hf O O Hf O O O O O Ta O O Ta Rb O Ta O O O O O Rb Rb Rb O O Ta", "tags": "10110100000110001001000101100101011111111000110110010101111011101001000121111222212212211111221112221112111221121212212121112112121222221221122211111111111111111111", "positions_angstrom": [[5.174, 8.39, 14.471], [8.428, 9.501, 7.615], [1.301, 2.424, 9.748], [2.656, 4.98, 12.388], [6.46, 1.243, 6.139], [6.454, 8.377, 12.163], [7.334, 5.438, 5.856], [0.918, 10.482, 6.653], [5.293, 10.36, 8.384], [8.407, 6.592, 6.314], [3.147, 2.494, 6.222], [9.341, 1.821, 11.556], [7.917, 8.134, 11.479], [2.041, 4.934, 6.192], [6.105, 4.55, 8.106], [6.341, 0.931, 7.731], [5.131, 10.17, 9.958], [0.314, 2.493, 8.466], [7.405, 8.448, 8.311], [1.604, 10.286, 10.273], [0.814, 1.424, 7.376], [8.409, 8.034, 5.484], [5.873, 8.886, 7.922], [4.29, 6.951, 12.344], [0.693, 5.272, 7.06], [6.453, 2.206, 11.056], [7.343, 3.206, 11.921], [3.574, 0.929, 6.267], [9.287, 2.164, 8.859], [5.437, 2.867, 9.979], [3.861, 0.274, 7.743], [2.316, 6.5, 14.71], [2.281, 0.068, 5.755], [0.457, 9.52, 9.407], [3.518, 5.941, 11.364], [0.974, 1.917, 13.761], [8.238, 6.486, 11.674], [0.937, 6.574, 9.819], [8.906, 1.226, 10.13], [9.58, 5.661, 11.91], [4.558, 0.271, 11.321], [7.872, 6.982, 7.806], [10.147, 10.115, 5.704], [5.003, 0.852, 5.469], [9.004, 8.964, 12.237], [0.254, 8.027, 9.958], [0.218, 3.897, 7.725], [8.736, 2.749, 12.839], [3.462, 1.36, 10.887], [9.927, 5.966, 6.289], [1.153, 6.205, 8.288], [4.111, 9.59, 12.328], [7.592, 0.254, 5.478], [2.378, 6.732, 10.53], [3.555, 4.084, 8.233], [7.315, 1.137, 10.192], [0.157, 6.384, 12.951], [9.511, 4.248, 12.73], [1.881, 1.313, 10.763], [6.264, 4.364, 6.474], [5.036, 8.296, 12.907], [9.644, 10.35, 9.764], [10.453, 5.498, 10.539], [4.898, 4.13, 9.146], [1.635, 3.339, 14.235], [6.743, 2.852, 6.024], [3.355, 4.049, 6.607], [1.406, 1.574, 12.257], [0.94, 9.397, 7.857], [4.732, 4.597, 5.918], [8.635, 9.6, 6.006], [7.628, 8.408, 9.896], [5.264, 9.073, 22.695], [9.888, 2.001, 13.871], [2.467, 9.129, 19.531], [7.391, 5.906, 19.212], [1.113, 7.156, 16.318], [8.033, 0.327, 24.455], [2.735, 9.071, 22.489], [1.493, 2.073, 24.077], [8.032, 7.329, 24.466], [5.843, 2.905, 16.352], [8.032, 3.822, 24.461], [5.589, 3.827, 24.503], [6.088, 9.236, 20.497], [5.589, 7.321, 24.506], [5.268, 2.075, 22.69], [10.323, -0.168, 17.916], [2.17, 1.618, 19.532], [7.445, 2.225, 18.943], [4.485, 3.795, 20.891], [2.776, 7.305, 17.415], [6.738, 2.074, 24.084], [10.511, 9.073, 22.698], [3.244, 3.595, 19.173], [8.56, 3.91, 17.087], [5.995, 2.089, 20.441], [5.591, 0.326, 24.506], [7.984, 5.582, 22.506], [6.736, 9.073, 24.087], [7.936, 0.8, 16.856], [4.407, 5.457, 18.934], [8.641, 0.469, 18.869], [1.487, 5.574, 24.08], [11.003, 2.132, 20.507], [3.518, 0.256, 19.006], [10.004, 2.526, 18.822], [4.15, 7.324, 22.975], [6.732, 5.574, 24.087], [2.762, 0.209, 17.143], [9.684, 3.844, 20.945], [9.397, 7.325, 22.988], [2.149, 6.608, 20.059], [7.982, 9.075, 22.502], [5.7, 5.458, 20.426], [5.266, 5.576, 22.687], [10.845, 3.827, 24.508], [10.126, 5.255, 18.85], [2.786, 7.327, 24.453], [7.094, 0.409, 20.481], [10.513, 5.577, 22.694], [0.612, 5.549, 20.62], [8.9, 7.254, 18.987], [4.627, 0.264, 20.848], [4.152, 3.825, 22.972], [4.913, 7.367, 20.785], [4.651, 2.068, 18.906], [2.739, 2.076, 22.489], [6.936, 3.884, 20.671], [2.786, 3.821, 24.446], [8.436, 3.958, 19.257], [4.154, 0.324, 22.972], [9.4, 3.826, 22.987], [10.846, 0.325, 24.506], [10.515, 2.077, 22.694], [1.491, 9.071, 24.079], [9.748, 7.14, 20.78], [9.403, 0.325, 22.984], [2.786, 0.322, 24.443], [9.947, 7.416, 17.388], [10.745, 3.812, 17.101], [2.736, 5.58, 22.493], [10.844, 7.322, 24.51], [7.988, 2.08, 22.5], [0.791, 8.965, 15.656], [2.117, 4.078, 17.656], [1.023, 0.207, 16.476], [4.936, 9.066, 18.841], [1.587, 0.698, 14.63], [7.558, 2.522, 16.144], [4.93, 5.824, 15.575], [10.843, 5.279, 15.675], [3.419, 7.595, 19.137], [5.632, 1.224, 12.09], [10.855, 2.015, 16.405], [7.709, 2.659, 14.276], [4.525, 5.204, 10.338], [9.753, 0.575, 20.693], [8.006, 9.253, 14.694], [1.187, 8.971, 12.784], [4.482, 0.74, 14.835], [1.728, 3.889, 20.474], [7.806, 8.928, 19.204], [1.377, 5.196, 13.81]]}, "run_times": ["melt and quench of 2 cells with the learned potential PET-MAD, 64 runs (164 atoms): 2,657 to 6,683 s each on 4 vCPUs (AMD EPYC, Intel Xeon).", "r²SCAN relaxation, 128 runs (164 atoms): 102 to 1,099 s each on 16 vCPUs (AMD EPYC, Intel Xeon).", "HSE06 single point, 4 runs (164 atoms): 450 to 1,037 s each on 16 vCPUs (AMD EPYC, Intel Xeon)."]}